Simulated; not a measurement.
{"formula": "GaAs", "crystal": "GaAs", "space_group": "F-43m", "property": "how much a point defect lowers the lattice thermal conductivity", "of": {"defect": "Ca on Ga's site", "site": "4a (0, 0, 0)", "charge": -1, "unpaired_electrons": 0, "guest's_distance_from_that_site_in_r²SCAN_Å": 0.01, "masses_amu": {"Ca": 40.1, "Ga": 69.7}, "1e20_per_cm3_as_percent_of_the_atoms": 0.23}, "series": ["Defects on Ga's site in GaAs, at a charge of −1, as scatterers of heat", "Ca on Ga's site in GaAs, at each charge, as a scatterer of heat", "Ca on Ga's site in different crystals, at a charge of −1, as a scatterer of heat"], "method": {"programs": "VASP 6.6.1 for the forces, phono3py 4.13 for three-phonon scattering and the Boltzmann equation, FourPhonon 1.3 for four-phonon scattering, and our own scripts for the sum over the three lowest branches, isotope scattering (by Tamura's formula), relaxations, force constants and T-matrix", "steps": ["The defect's spin and starting structure were taken from a separate search of ours in VASP, among several structures.", "It was relaxed in r²SCAN in supercells of 64 and 216 sites, and from r²SCAN's structure in HSE06 and in PBEsol in 64, each at that method's own lattice constants, in a uniform background charge. Since one k-point can distort a defect in the small supercell, r²SCAN relaxed it there with 4 symmetric ones, and the force that one alone then leaves was taken out of the other two methods' relaxations. Its distances and stretching constants are given for the large supercell in r²SCAN, and for the small one in the other two.", "In each of those, force constants were calculated for the guest and its first neighbours, and for any far-moved or spin-bearing atoms and their neighbours, by moves of ±0.02 Å, with symmetry used for equivalent atoms. In r²SCAN's small supercell that was done for the nearest 17 atoms, out to about the second neighbours, and every method takes the outer ones' part from there. HSE06 and PBEsol take the change from the small supercell to the large one from r²SCAN. Further out, to about 11 Å, the change in the force constants comes from the defect's strain and the pure crystal's third-order constants.", "Each phonon's rate of scattering is the T-matrix's, which holds to all orders for one defect in an endless crystal (after Mingo and others, 2010). It's averaged over the defect's orientations, multiplied by the concentration, and added to the phonon's other rates. A rate that is given for a frequency is a weighted mean over the phonons within about 12% of it, each scaled to it as the fourth power (or within about 20% and as the square, for the pure crystal's). So near a sharp resonance it can be far from the rate at that very frequency. Mass and bonds interfere, so their separate parts don't add up to the whole. A resonance here is a frequency at which one scattering channel's phase shift rises through an odd multiple of π/2, where that channel scatters as strongly as it can. It may be sharp or very broad, and is counted only if the shift goes on by at least 0.1π before it falls back. The shifts are found with the crystal's spectrum smoothed over about 0.2% of its highest frequency, so a resonance that needs a sharper feature of that spectrum, such as a flat band's edge, isn't counted. In 200 tests on coarser grids of frequencies and wavevectors, 96% gave the same result within 3%. In the others the lowest resonance moved by up to 60%, or was found on only one grid.", "The pure crystal was relaxed in each method, at 0 K and with no thermal expansion. HSE06's was relaxed in r²SCAN with the hybrid's change in the forces and stress added, as found in a supercell of 64 atoms.", "Its harmonic force constants come from moving each atom by ±0.02 Å, in r²SCAN in a supercell of 216 atoms. HSE06's and PBEsol's are those, plus the method's own difference from r²SCAN in 64 atoms. Each supercell has one k-point, away from Γ, and a cutoff of 420 eV. The host's Ga has its d shell in the PAW core. The dipoles' long-range part has VASP's Born charges in PBEsol, and the electronic permittivity in r²SCAN from our DFT code. It's multiplied by 1.01 in HSE06 and 0.88 in PBEsol, as fitted to their distant force constants.", "Its third- and fourth-order constants were fitted to the forces in small, randomly shaken supercells, in r²SCAN and in PBEsol. HSE06 has no fit of its own. It takes r²SCAN's, with the third order multiplied by 1.03, the ratio of the two methods' cubic forces in one shaken supercell.", "The conductivity is the lattice's alone, with three-phonon, four-phonon and natural isotope scattering, and is a mean over directions unless one is named. Relaxation times were summed over a mesh of 29,791 wavevectors, except in the three lowest branches, which our own script summed over 6,000 distinct ones that crowd towards Γ. There the three- and four-phonon rates are interpolated, with the three-phonon ones near Γ calculated on meshes two and four times as fine. For longer waves than were calculated, both are taken to fall as the square of the frequency. What the full solution of the Boltzmann equation adds to the relaxation times' result was taken from a mesh of 9,261 wavevectors, and the tunnelling between branches was added."], "known_error": "This method missed our pass mark against measurements at 300 K. For 11 impurities that give few free carriers, r²SCAN's added thermal resistivity is typically off by a factor of 1.6, either way, where the mark was 1.5. The worst three are off by 2.5 to 3, and the conductivity itself typically by 22%. Of 21 pairs of their samples that differ clearly, 15 are in the right order. A twelfth impurity gave no result. It's much worse for dopants that give free carriers. For five in Si, 3C-SiC and GaN, the measured added resistivity is typically four times r²SCAN's, and can be far more, probably because the carriers' own scattering is left out. So these values aren't those of a crystal with that many free carriers. The change in the force constants is cut off beyond the nearest atoms, in every method alike. Against r²SCAN's own forces for a frozen sound wave, on ten dopants, that put the bonds' part of the scattering off by about 10% in the middle of the acoustic band, and by a typical factor of 1.5 (2.7 at worst) at the lowest frequencies tested, either way. Against published calculations of 12 defects, r²SCAN's added resistivity is within 40% for nine. For three shallow dopants it's about two to four times smaller than theirs, which we haven't explained."}, "results": {"r²SCAN": {"mean_conductivity_at_300_K_without_free_carriers_W_per_m_K": {"pure": 43.2, "1e17 per cm³": 43.0, "1e18 per cm³": 41.6, "1e19 per cm³": 35.0, "1e20 per cm³": 21.2, "1e21 per cm³": 8.93}, "defects_per_cm3_that_lower_it_by": {"a tenth": 3.6e+18, "half": 9.4e+19}, "with_1e20_defects_per_cm3": {"fall_at_300_K_percent": 51, "added_thermal_resistivity_at_300_K_m_K_per_kW": 24, "conductivity_at_300_K_with_part_of_the_scattering_W_per_m_K": {"the change of mass alone": 40.1, "the change of the bonds alone": 21.0}, "other_conductivities_W_per_m_K": {"at 200 K": {"pure": 70.5, "with_defects": 28.9}, "at 400 K": {"pure": 30.7, "with_defects": 16.8}, "at 600 K": {"pure": 19.0, "with_defects": 11.9}, "with boundaries that limit free paths to 20 nm, at 300 K": {"pure": 7.19, "with_defects": 5.42}, "with boundaries that limit free paths to 100 nm, at 300 K": {"pure": 16.6, "with_defects": 9.87}, "with boundaries that limit free paths to 1000 nm, at 300 K": {"pure": 31.2, "with_defects": 14.8}}, "below_which_half_of_the_heat_is_carried_by_relaxation_times_at_300_K": {"frequency_THz": {"pure": 1.8}, "free_path_nm": {"pure": 190}}, "mean_scattering_rates_of_phonons_at_300_K_per_ns": {"0.5 THz": {"by_the_defects": 0.21, "by_their_mass_alone": 0.002, "by_their_bonds_alone": 0.22, "in_the_pure_crystal": 2.2}, "1 THz": {"by_the_defects": 7.6, "by_their_mass_alone": 0.036, "by_their_bonds_alone": 11, "in_the_pure_crystal": 4.8}, "1.5 THz": {"by_the_defects": 190, "by_their_mass_alone": 0.25, "by_their_bonds_alone": 83, "in_the_pure_crystal": 9.0}, "2 THz": {"by_the_defects": 100, "by_their_mass_alone": 1.7, "by_their_bonds_alone": 99, "in_the_pure_crystal": 30}, "3 THz": {"by_the_defects": 56, "by_their_mass_alone": 10, "by_their_bonds_alone": 58, "in_the_pure_crystal": 49}, "4 THz": {"by_the_defects": 5.2, "by_their_mass_alone": 1.8, "by_their_bonds_alone": 5.0, "in_the_pure_crystal": 85}}}, "lowest_resonance": {"frequency_THz": 1.4}, "the_guest's_neighbours": [{"to": "4 As", "distance_Å": 2.73, "stretching_constant_eV_per_Å2": 6.0}], "Ga's_neighbours_in_the_pure_crystal": [{"to": "4 As", "distance_Å": 2.46, "stretching_constant_eV_per_Å2": 5.9}], "principal_stiffnesses_against_moving_that_atom_alone_eV_per_Å2": {"Ca": [8.0, 8.0, 8.0], "Ga in the pure crystal": [9.6, 9.6, 9.6]}}, "HSE06": {"mean_conductivity_at_300_K_without_free_carriers_W_per_m_K": {"pure": 46.9, "1e17 per cm³": 46.7, "1e18 per cm³": 45.2, "1e19 per cm³": 38.0, "1e20 per cm³": 23.0, "1e21 per cm³": 9.65}, "defects_per_cm3_that_lower_it_by": {"a tenth": 3.6e+18, "half": 9.4e+19}, "with_1e20_defects_per_cm3": {"fall_at_300_K_percent": 51, "added_thermal_resistivity_at_300_K_m_K_per_kW": 22, "conductivity_at_300_K_with_part_of_the_scattering_W_per_m_K": {"the change of mass alone": 43.5, "the change of the bonds alone": 22.7}, "other_conductivities_W_per_m_K": {"at 200 K": {"pure": 76.5, "with_defects": 31.4}, "at 400 K": {"pure": 33.4, "with_defects": 18.3}, "at 600 K": {"pure": 20.8, "with_defects": 13.0}, "with boundaries that limit free paths to 20 nm, at 300 K": {"pure": 7.42, "with_defects": 5.6}, "with boundaries that limit free paths to 100 nm, at 300 K": {"pure": 17.3, "with_defects": 10.3}, "with boundaries that limit free paths to 1000 nm, at 300 K": {"pure": 33.3, "with_defects": 15.8}}, "below_which_half_of_the_heat_is_carried_by_relaxation_times_at_300_K": {"frequency_THz": {"pure": 1.8}, "free_path_nm": {"pure": 220}}, "mean_scattering_rates_of_phonons_at_300_K_per_ns": {"0.5 THz": {"by_the_defects": 0.18, "by_their_mass_alone": 0.0019, "by_their_bonds_alone": 0.18, "in_the_pure_crystal": 1.9}, "1 THz": {"by_the_defects": 5.7, "by_their_mass_alone": 0.034, "by_their_bonds_alone": 7.8, "in_the_pure_crystal": 4.4}, "1.5 THz": {"by_the_defects": 220, "by_their_mass_alone": 0.23, "by_their_bonds_alone": 110, "in_the_pure_crystal": 7.9}, "2 THz": {"by_the_defects": 99, "by_their_mass_alone": 1.5, "by_their_bonds_alone": 97, "in_the_pure_crystal": 27}, "3 THz": {"by_the_defects": 55, "by_their_mass_alone": 11, "by_their_bonds_alone": 58, "in_the_pure_crystal": 50}, "4 THz": {"by_the_defects": 5.0, "by_their_mass_alone": 1.8, "by_their_bonds_alone": 5.0, "in_the_pure_crystal": 70}}}, "lowest_resonance": {"frequency_THz": 1.5}, "the_guest's_neighbours": [{"to": "4 As", "distance_Å": 2.72, "stretching_constant_eV_per_Å2": 6.2}], "Ga's_neighbours_in_the_pure_crystal": [{"to": "4 As", "distance_Å": 2.45, "stretching_constant_eV_per_Å2": 6.1}], "principal_stiffnesses_against_moving_that_atom_alone_eV_per_Å2": {"Ca": [8.0, 8.0, 8.0], "Ga in the pure crystal": [10.0, 10.0, 10.0]}}, "PBEsol": {"mean_conductivity_at_300_K_without_free_carriers_W_per_m_K": {"pure": 36.9, "1e17 per cm³": 36.7, "1e18 per cm³": 35.4, "1e19 per cm³": 29.5, "1e20 per cm³": 18.0, "1e21 per cm³": 7.97}, "defects_per_cm3_that_lower_it_by": {"a tenth": 3.2e+18, "half": 9.2e+19}, "with_1e20_defects_per_cm3": {"fall_at_300_K_percent": 51, "added_thermal_resistivity_at_300_K_m_K_per_kW": 28, "conductivity_at_300_K_with_part_of_the_scattering_W_per_m_K": {"the change of mass alone": 34.9, "the change of the bonds alone": 17.9}, "other_conductivities_W_per_m_K": {"at 200 K": {"pure": 61.0, "with_defects": 25.0}, "at 400 K": {"pure": 26.2, "with_defects": 14.3}, "at 600 K": {"pure": 16.1, "with_defects": 10.0}, "with boundaries that limit free paths to 20 nm, at 300 K": {"pure": 6.14, "with_defects": 4.73}, "with boundaries that limit free paths to 100 nm, at 300 K": {"pure": 13.6, "with_defects": 8.36}, "with boundaries that limit free paths to 1000 nm, at 300 K": {"pure": 25.8, "with_defects": 12.3}}, "below_which_half_of_the_heat_is_carried_by_relaxation_times_at_300_K": {"frequency_THz": {"pure": 1.6}, "free_path_nm": {"pure": 250}}, "mean_scattering_rates_of_phonons_at_300_K_per_ns": {"0.5 THz": {"by_the_defects": 0.39, "by_their_mass_alone": 0.0024, "by_their_bonds_alone": 0.4, "in_the_pure_crystal": 1.9}, "1 THz": {"by_the_defects": 45, "by_their_mass_alone": 0.047, "by_their_bonds_alone": 160, "in_the_pure_crystal": 5.0}, "1.5 THz": {"by_the_defects": 61, "by_their_mass_alone": 0.39, "by_their_bonds_alone": 56, "in_the_pure_crystal": 11}, "2 THz": {"by_the_defects": 85, "by_their_mass_alone": 2.7, "by_their_bonds_alone": 85, "in_the_pure_crystal": 44}, "3 THz": {"by_the_defects": 53, "by_their_mass_alone": 13, "by_their_bonds_alone": 55, "in_the_pure_crystal": 70}, "4 THz": {"by_the_defects": 6.6, "by_their_mass_alone": 1.8, "by_their_bonds_alone": 6.5, "in_the_pure_crystal": 130}}}, "lowest_resonance": {"frequency_THz": 1.2}, "the_guest's_neighbours": [{"to": "4 As", "distance_Å": 2.71, "stretching_constant_eV_per_Å2": 5.9}], "Ga's_neighbours_in_the_pure_crystal": [{"to": "4 As", "distance_Å": 2.46, "stretching_constant_eV_per_Å2": 5.9}], "principal_stiffnesses_against_moving_that_atom_alone_eV_per_Å2": {"Ca": [7.5, 7.5, 7.5], "Ga in the pure crystal": [9.3, 9.3, 9.3]}}}, "agreement": "At 300 K, 1e20 of these defects per cm³ lower the mean conductivity by 51% in r²SCAN, 51% in HSE06 and 51% in PBEsol. So the methods roughly agree on the added resistivity, whose largest value is 1.28 times the smallest. Beside that of the Ga that it replaces, the guest's mean stiffness is 17% lower in r²SCAN, 20% lower in HSE06 and 20% lower in PBEsol. In every method the change of the bonds alone scatters more than that of mass. The lowest resonance is at 1.4 THz in r²SCAN, 1.5 THz in HSE06 and 1.2 THz in PBEsol.", "structure": {"host": {"cell_in_Å": {"r²SCAN": {"a": 5.672}, "HSE06": {"a": 5.667}, "PBEsol": {"a": 5.683}}, "sites_in_r²SCAN": [["Ga", "4a", 0.0, 0.0, 0.0], ["As", "4c", 0.25, 0.25, 0.25]], "starting_structure": "a measured one from the Crystallography Open Database"}, "the_guest's_place_in_r²SCAN_as_fractions_of_the_cell": [0.001, 0.001, 0.999], "nearby_atoms_in_r²SCAN_in_Å_from_the_guest_with_x_along_a_and_y_in_the_plane_of_a_and_b": [["Ca", 0.0, 0.0, 0.0], ["As", 1.57, 1.57, 1.58], ["As", -1.58, 1.57, -1.57], ["As", 1.57, -1.58, -1.57], ["As", -1.58, -1.58, 1.58], ["Ga", 2.88, 2.88, 0.04], ["Ga", -0.04, 2.88, -2.88], ["Ga", 2.88, -0.04, -2.88], ["Ga", -2.89, 2.88, -0.03], ["Ga", 0.03, 2.88, 2.88], ["Ga", -2.88, -2.88, 0.04], ["Ga", -2.89, 0.03, -2.88], ["Ga", 2.88, 0.03, 2.89], ["Ga", -0.04, -2.88, 2.88], ["Ga", 2.88, -2.89, -0.03], ["Ga", 0.03, -2.89, -2.88], ["Ga", -2.88, -0.04, 2.88]]}, "notes": {"on all the methods": ["These values are for this defect alone, spread at random, with no clusters or precipitates. The higher concentrations may be far more than the crystal can dissolve.", "A charged defect comes with free carriers or with other defects that balance its charge, and their own scattering is left out, as is any heat that carriers conduct. For a shallow dopant, the free carriers can scatter more than the dopant does.", "The charge's pull on the ions is included only within the supercell. In 16 tests in r²SCAN, carrying it on to 11 Å by Coulomb's law typically raised the added resistivity by about 10% (from −4 to +21%), so it's probably a little low here, unless other charges screen that pull. The rates at the lowest frequencies typically rose by half, and at most nearly threefold, while some others fell. In 56 more tests it moved the lowest resonance by over 10% in about a tenth, and at most by a factor of two.", "Spin–orbit coupling is left out.", "In r²SCAN, the added resistivity at 1e20 per cm³ changes by 1.1% without the finest mesh of wavevectors, by relaxation times, and by 7.6% if the second neighbours' own force constants come from the strain alone.", "In the small supercell, one k-point leaves a force of up to 0.10 eV/Å in r²SCAN on the structure that was relaxed with several. So the defect feels its periodic images strongly there, and the other methods' differences from r²SCAN are less sure.", "The pure crystal's own force constants and scattering rates were calculated once beforehand, in 113 core-hours, which the runs below leave out.", "VASP prints its BRMIX warning once in a charged cell's first, rough run, since that starts from neutral atoms' density. That one is harmless."], "on PBEsol": ["Left free, it lost some of the symmetry of r²SCAN's structure in the small supercell, but gained under 1 meV by that. The single k-point lacks that symmetry too and is the likely cause, so it was relaxed again with the symmetry held, and that is the structure used."]}, "run_times": ["r²SCAN relaxation in VASP, 2 runs (64 to 216 atoms): 436 to 669 s each on 32 vCPUs (AMD EPYC, Intel Xeon).", "r²SCAN relaxation in VASP (64 atoms): 54 s on 16 vCPUs (Intel Xeon).", "r²SCAN force constants in VASP (64 atoms): 888 s on 16 vCPUs (AMD EPYC).", "the change in the force constants, and the supercell's stability, 4 runs: 2 s each on 4 vCPUs (AMD EPYC).", "r²SCAN force constants in VASP, 2 runs (216 atoms): 1,326 to 1,584 s each on 32 vCPUs (AMD EPYC).", "the change in the force constants, matched between the supercells, 3 runs: 1 to 2 s each on 4 vCPUs (Intel Xeon).", "the T-matrix, and the Boltzmann equation in phono3py, 3 runs: 392 to 456 s each on 16 vCPUs (AMD EPYC).", "the scattering's phase shifts, for any resonances, 3 runs: 71 to 98 s each on 16 vCPUs (AMD EPYC, Intel Xeon).", "HSE06 relaxation in VASP (64 atoms): 241 s on 16 vCPUs (Intel Xeon).", "HSE06 force constants in VASP (64 atoms): 2,350 s on 16 vCPUs (AMD EPYC).", "PBEsol relaxation in VASP, 2 runs (64 atoms): 67 to 71 s each on 16 vCPUs (AMD EPYC, Intel Xeon).", "PBEsol force constants in VASP (64 atoms): 209 s on 16 vCPUs (AMD EPYC)."]}